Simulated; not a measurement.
{"formula": "Ba2Au5Ga4", "space_group": "Fmmm", "property": "relaxed structure and formation energy", "method": {"name": "r²SCAN", "program": "our DFT code", "known_error": "On alloys and other crystals with few anions or none in our tests, it missed measured formation enthalpies by 0.05 eV per atom and volumes by 1.5% on average. Its competing phases and elements may have used any of our builds. Put on one zero, their energies agreed within 0.13 meV per atom in nine of ten, but about one magnetic run in fifty ended in another state."}, "notes": ["A learned potential took the relaxation's first steps, and DFT finished it. No distortion of lower symmetry was looked for, except any that an order of spins or orbitals brings, so the crystal may be unstable against one.", "The values with spin–orbit coupling rest on a further run, with no atom moved. All the others leave it out. In our tests on six compounds, our DFT code and VASP differed by 0.01 eV per atom on average in the coupling's effect on the formation energy.", "The hull is built from a list of measured and predicted phases of these elements, in the same method. Most of those were relaxed by a learned potential and then loosely by DFT, which in a few left the potential's cell as it was.", "In our tests the cohesive energies of 22 transition metals missed by 0.4 eV per atom on average, and a compound carries its elements' errors in proportion.", "The states at the Fermi level are averaged over about 0.1 eV.", "A label such as Au1 counts that element's sites, in the structure's order.", "The formation energy is relative to bcc Ba, fcc Au and α-Ga.", "Our list of phases has no other structure of this formula, so none was compared."], "values": {"formation_energy_eV_per_atom": -0.542, "energy_above_hull_meV_per_atom": 64, "cohesive_energy_eV_per_atom": 3.5, "band_gap_eV": 0.0, "states_at_fermi_level_per_eV_per_atom": 0.43, "unenhanced_sommerfeld_coefficient_mJ_per_K2_per_mol_of_atoms": 1.01, "density_g_per_cm3": 9.98, "volume_Å3_per_atom": 23.26, "magnetic_order": "none", "formation_energy_with_spin_orbit_eV_per_atom": -0.553, "band_gap_with_spin_orbit_eV": 0.0, "states_at_fermi_level_with_spin_orbit_per_eV_per_atom": 0.43, "dimensions_of_bonding": 3, "is_polar": false, "nearest_neighbours_Å": {"Au–Ga": 2.59, "Ba–Au": 3.57}, "neighbours": {"Ba": "10 Au (4 at 3.57, 2 at 3.75 and 4 at 3.78 Å), 8 Ga (4 at 3.60, 2 at 3.73 and 2 at 3.91 Å) and 1 Ba at 4.13 Å", "Au1": "4 Ga at 2.59 Å, 4 Au at 3.16 Å and 4 Ba at 3.75 Å [distorted icosahedron]", "Au2": "4 Ga at 2.64 Å, 4 Au (2 at 3.13 and 2 at 3.16 Å) and 4 Ba at 3.78 Å [2 more Au at 3.72 Å]", "Au3": "4 Ga at 2.60 Å, 2 Au at 3.13 Å and 4 Ba at 3.57 Å", "Ga": "5 Au (1 at 2.59, 2 at 2.60 and 2 at 2.64 Å), 4 Ga (1 at 3.54, 2 at 3.69 and 1 at 3.77 Å) and 4 Ba (2 at 3.60, 1 at 3.73 and 1 at 3.91 Å)"}, "lowest_mixture_of_other_formulas": [{"formula": "BaAu3Ga2", "space_group": "Cmcm", "share_of_atoms": 0.545, "formation_energy_eV_per_atom": -0.591, "structure_is_from": "Alexandria"}, {"formula": "BaAu2Ga2", "space_group": "P4/nmm", "share_of_atoms": 0.455, "formation_energy_eV_per_atom": -0.625, "structure_is_by_analogy": true}], "energy_above_that_mixture_meV_per_atom": 64}, "structure": {"cell": {"a": 6.263, "b": 10.988, "c": 14.873}, "sites": [["Ba", "8i", 0, 0, 0.3611], ["Au", "4a", 0, 0, 0], ["Au", "8e", 0.25, 0.25, 0], ["Au", "8f", 0.25, 0.25, 0.25], ["Ga", "16m", 0, 0.161, 0.1269]], "relaxed_in": "r²SCAN", "before_relaxation": {"source": "a calculated one from the Alexandria database", "space_group": "Fmmm", "cell": {"a": 6.303, "b": 10.855, "c": 15.428}, "sites": [["Ba", "8i", 0, 0, 0.3621], ["Au", "4a", 0, 0, 0], ["Au", "8e", 0.25, 0.25, 0], ["Au", "8f", 0.25, 0.25, 0.25], ["Ga", "16m", 0, 0.1616, 0.127]]}}, "notes_on_the_results": {"notes": ["No lower state came from starting with parallel spins."]}, "run_times": {"relaxation_and_ground_state": ["The learned potential PET-MAD, first guess at the structure, which DFT may not use (11 atoms): 13 s on 4 vCPUs (AMD EPYC).", "Our DFT code, r²SCAN single point, 4 runs (11 atoms): from 18 s (45 k-points, spin-polarised) to 34 s (144 k-points, spin-polarised, light settings) on 4 vCPUs (Intel Xeon), summing to 99 s.", "Our DFT code, r²SCAN single point (11 atoms, 8×8×8 k-mesh): 16 s on 16 vCPUs (AMD EPYC).", "Our DFT code, r²SCAN relaxation, 2 runs (11 atoms): 10 s (160 k-points, 6 steps) and 26 s (8×8×8 k-mesh, 5 steps) on 16 vCPUs.", "Our DFT code, r²SCAN single point with band energies (11 atoms, 240 k-points, bands at 160 k-points): 29 s on 16 vCPUs (Intel Xeon).", "Our DFT code, r²SCAN single point with density of states (11 atoms, 5×5×5 k-mesh, 10×10×10 k-mesh for the density of states): 15 s on 16 vCPUs (AMD EPYC).", "Our DFT code, r²SCAN+SOC single point with density of states (11 atoms, 5×5×5 k-mesh, 10×10×10 k-mesh for the density of states): 92 s on 16 vCPUs (Intel Xeon).", "Together these used 58 vCPU-minutes."]}}